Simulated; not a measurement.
{"formula": "Rh6IrPd", "space_group": "P4/mmm", "property": "electric field gradients and quadrupole couplings", "method": {"name": "r²SCAN", "program": "our DFT code", "known_error": "These runs use's own PAW data, which differ from the ground state's."}, "notes": ["The gradients are for atoms at rest. Vzz is the tensor's principal value of largest size. A coupling is the size of eQVzz/h, for the isotope's tabulated quadrupole moment Q (Stone, IAEA, INDC(NDS)-0833, 2021). A site's number counts its element's sites in the structure's order.", "Spin–orbit coupling is left out, which can move the gradients at and beside Ir. In our tests it moved some heavy elements' by next to nothing, and Bi's in Bi₂Se₃ by over half."], "caution": "Some of these results are doubtful; see the notes after them.", "structure": {"cell": {"a": 3.816, "c": 7.644}, "sites": [["Rh", "1a", 0, 0, 0], ["Rh", "1b", 0, 0, 0.5], ["Rh", "4i", 0, 0.5, 0.2449], ["Ir", "1c", 0.5, 0.5, 0], ["Pd", "1d", 0.5, 0.5, 0.5]], "relaxed_in": "r²SCAN", "starting_structure": "a calculated one from the Alexandria database"}, "values": {"sites": {"Rh1": {"Vzz_1e21_V_per_m2": -0.72, "asymmetry": 0.0}, "Rh2": {"Vzz_1e21_V_per_m2": 0.96, "asymmetry": 0.0}, "Rh3": {"Vzz_1e21_V_per_m2": 0.19, "asymmetry": 0.08}, "Ir": {"Vzz_1e21_V_per_m2": -2.28, "asymmetry": 0.0, "Vzz_axis": "along c", "isotope": "191Ir", "quadrupole_coupling_size_MHz": 45.0, "highest_NQR_line_MHz": 22.5}, "Pd": {"Vzz_1e21_V_per_m2": -0.47, "asymmetry": 0.0, "isotope": "105Pd", "quadrupole_coupling_size_MHz": 7.53, "highest_NQR_line_MHz": 2.26}}}, "ground_state": {"method": "r²SCAN", "program": "our DFT code", "energy_above_hull_meV_per_atom": 31, "magnetic_order": "none"}, "notes_on_the_results": {"notes": ["By Löwdin's projections in our DFT code, Ir's d orbitals hold 7.78 electrons, and dxy + dx²−y² − (dxz + dyz)/2 − dz² is +0.01, with z along the axis of Vzz. These counts move charge from anions to cations, so they compare only between sites with like neighbours, and to about 0.03 electron. A positive imbalance makes Vzz more positive, but uneven p orbitals, which aren't counted, often outweigh it.", "The gradient at Pd is what is left of large parts that cancel. In our repeats of gradients over 0.3 × 10²¹ V/m² that passed our other checks, our DFT code's and VASP's sizes differed by over a quarter at 3 of 36 sites of Pd.", "The gradient at Ir is less sure than the known error says.", "At Rh1, Rh2, Rh3 and Pd, a coarser mesh of k-points may change the gradient by up to a quarter, or by 0.04 × 10²¹ V/m² where it is small."]}, "run_times": {"this_property": ["Our DFT code, r²SCAN single point with electric field gradients (8 atoms, 3,584 k-points): 53 s on 4 vCPUs (Intel Xeon).", "Our DFT code, r²SCAN single point with electric field gradients on a coarser k-mesh as a check (8 atoms, 1,690 k-points): 26 s on 4 vCPUs (Intel Xeon).", "Our DFT code, r²SCAN single point (8 atoms, 810 k-points): 27 s on 4 vCPUs (AMD EPYC).", "Together these used 7.1 vCPU-minutes."]}}